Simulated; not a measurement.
{"formula": "LaSiAs3", "space_group": "Pbca", "property": "Bader charges", "method": {"name": "r²SCAN, with Bader's analysis of the density", "program": "our DFT code", "known_error": "In our tests on over 100 crystals, our DFT code's and VASP's mean charges of an element differed by 0.01 e in the median, and by about 0.3 e at most, in perchlorates, where our DFT code's match a calculation with all the electrons."}, "notes": ["Sites are numbered by element in the order of the structure's list, and are given only where an element's atoms differ by 0.05 e or more.", "A Bader charge is not an oxidation state: in a salt it's usually smaller, and in an alloy it also counts how the atoms share the space.", "Our own script averages the atoms' charges, and gives any maximum of the density on a bond between two like atoms of a non-metal or metalloid to those atoms.", "Electrons between the atoms, as in an electride, count as an atom's unless the density has a maximum there.", "The remaining notes are on the crystal's structure and ground state.", "A real form can lie above another if it is made at high pressure or temperature. DFT can also misrank two forms, as r²SCAN puts rutile above anatase, and hcp Co above bcc."], "values": {"mean_charges_e": {"La": 1.67, "Si": 1.37, "As": -1.01}, "charges_of_unlike_sites_e": {"As1": -1.23, "As2": -1.18, "As3": -0.63}, "mean_basin_volumes_Å3": {"La": 21.7, "Si": 12.5, "As": 28.3}}, "structure": {"cell": {"a": 5.942, "b": 26.599, "c": 6.026}, "sites": [["La", "8c", 0.0014, 0.091, -0.0003], ["Si", "8c", 0.0837, 0.7073, 0.9141], ["As", "8c", 0.0034, 0.1255, 0.4953], ["As", "8c", 0.0216, 0.2119, 0.9593], ["As", "8c", 0.2497, 0.0002, 0.2505]], "relaxed_in": "r²SCAN", "starting_structure": "a measured one from the Crystallography Open Database"}, "ground_state": {"method": "r²SCAN", "program": "our DFT code", "energy_above_hull_meV_per_atom": 48, "magnetic_order": "none"}, "notes_on_the_results": {"notes": ["The remaining notes are on the crystal's structure and ground state.", "Another structure of this formula, one from the Materials Project in space group Pna2_1, lies 42 meV per atom below the crystal."]}, "run_times": {"this_property": ["Our DFT code, r²SCAN single point with Bader charges (40 atoms, 98 k-points): 98 s on 16 vCPUs (AMD EPYC)."]}}